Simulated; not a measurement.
{"formula": "NaFe3Al6Si6O21(BO3)3F", "space_group": "R3m", "property": "barrier to an ion's migration", "of": {"ion": "F", "charge": -1, "mechanism": "interstitial", "path": "the easiest"}, "method": {"name": "r²SCAN+U (U = 2.5 eV on Fe) in a supercell, on paths from nudged elastic bands in the learned potential PET-OMat", "program": "The DFT code, with UPET 0.3.1 and ASE 3.30 for the paths", "known_error": "For insulators' own interstitials we have compared only four barriers with measurements, and plain r²SCAN was 0.2 to 0.4 eV too low for F in three fluorites, and 0.06 for Ag in AgBr; the highest of those barriers is about 1.0 eV; none of those tests was on a magnet."}, "notes": ["The barrier is the least energy, above the lowest form of one isolated interstitial, at which the hops that were found join into an endless path. The energy to make the interstitial, its binding to other defects, and zero-point motion are left out.", "The supercell has 100 atoms and repeats every 10.3 Å, with the crystal's lattice held. The interstitial is made by adding F⁻, against a uniform background charge, so no polaron goes with it.", "The potential's own figures and the hops' lengths come from structures that the learned potential PET-OMat relaxed and DFT didn't. The potential was trained on PBE, and has no notion of charge.", "The limiting hop is that of DFT's path, and needn't be the one that sets the potential's own barrier.", "The search follows a limited number of forms and hops, and can miss a lower path.", "Fixed settings of the search for hops, unless a run says otherwise: BFGS relaxes the defect's forms to 0.015 eV/Å or for 150 steps, whichever comes first. Each hop is first relaxed halfway along, in up to 5 of the roomiest ways past the atoms in between. Only hops that may bear on a barrier, and a few more, get a band, by one of those ways. Another way gets one only if its middle lies below that band's top, so a lower way can be missed. A band starts with 5 to 9 images between its ends, and has springs of 1 eV/Å² and the improved tangent. FIRE moves it to 0.3 eV/Å or for 25 steps, and then, with its top image climbing and looser limits for the others, to 0.04 eV/Å or for 80 steps. A band that passes a resting place is split there. A top image that hasn't settled is then moved on its own, by BFGS. A hop is given up if its ends relax to other places, if over 0.12 eV/Å is left on its top image, or if an atom jumps over 2.2 Å between images. In a larger cell BFGS relaxes each form and saddle to 0.01 eV/Å or for 110 steps, with a saddle kept from moving along its unstable mode, or along its band if none is found. It counts as lost there if its fastest atom's distance to one of its 4 nearest neighbours changes by over 0.3 Å. Any band still running 120 minutes into the search is stopped, and so is any relaxation at 180 minutes.", "Fixed settings of the denser bands in PET-OMat: up to 12 hops that still have no saddle, and may decide the easiest path or the barrier that was asked for, get such bands from two starts, and keep the lower. Those have 7 to 35 images between their ends, whatever number the run has set, and springs of 5 eV/Å². FIRE moves them whole for up to 250 steps, and only then do their top images climb, by BFGS. They are given up 220 minutes into the search, and in this potential the search's other two limits on time are 180 minutes longer than usual.", "Fixed settings of DFT's correction of a hop: it takes up to 10 quasi-Newton steps, which start from the potential's force constants and move no atom over 0.2 Å. They end once the next is predicted to change the energy by under 0.02 eV, or 0.06 after the last that is allowed, and that change is added. A saddle whose first forces reach 0.15 eV/Å (rms) is also tested by a step off it, if any step is left.", "The remaining notes are on the crystal's structure and ground state.", "In our tests on oxides, the gap in r²SCAN with a U missed measured ones by 0.5 eV on average, and was about as often too wide as too narrow.", "r²SCAN+U can choose the wrong magnetic order, or give one to a crystal that really has none."], "caution": "Some of these results are doubtful; see the notes after them.", "values": {"barrier_eV": 1.79, "path_crosses_the_crystal": "in all three directions", "hops_calculated_in_DFT": [{"between": "form A and form B", "length_Å": 2.04, "saddle_above_the_lowest_form_eV": 0.86}, {"between": "form D and form E", "length_Å": 2.52, "saddle_above_the_lowest_form_eV": 0.96}, {"between": "form D and form G", "length_Å": 2.51, "saddle_above_the_lowest_form_eV": 1.08}, {"between": "form A and form B", "length_Å": 3.94, "saddle_above_the_lowest_form_eV": 1.79}, {"between": "form B and form G", "length_Å": 3.05, "saddle_above_the_lowest_form_eV": 1.8}, {"between": "form B and form D", "length_Å": 3.39, "saddle_above_the_lowest_form_eV": 1.9}, {"between": "form B and form F", "length_Å": 2.39, "direction": "along ⟨2 −1 0⟩", "saddle_above_the_lowest_form_eV": 2.16}], "energy_above_the_lowest_form_eV": {"form A": 0.0, "form B": 0.01, "form C": 0.04, "form D": 0.16, "form E": 0.23}, "neighbours_of_the_moving_ion": {"at_the_limiting_saddle": "1 Si at 1.67 Å and 4 O at 2.14 to 2.49 Å", "nearest_other_atom_there": "Al at 2.25 Å", "nearest_Si_there_had_they_not_moved": "1.78 Å"}, "by_the_learned_potential_alone": {"barrier_without_size_correction_eV": 1.61, "energies_along_the_limiting_hop_without_size_correction_eV": [0.0, 0.41, 0.71, 0.95, 1.27, 1.35, 1.44, 1.55, 1.7, 0.79, 0.06], "limiting_hop_bows_by_Å": 2.3}}, "structure": {"cell": {"a": 15.879, "c": 7.199}, "sites": [["Na", "3a", 0, 0, 0.0031], ["Fe", "9b", 0.0687, 0.9313, 0.604], ["Al", "18c", 0.0338, 0.4076, 0.2804], ["Si", "18c", 0.0007, 0.1919, 0.2194], ["B", "9b", 0.2226, 0.7774, 0.4327], ["O", "9b", 0.0907, 0.9093, 0.1373], ["O", "9b", 0.1335, 0.8665, 0.6949], ["O", "9b", 0.2393, 0.7607, 0.8092], ["O", "9b", 0.2726, 0.7274, 0.403], ["O", "18c", 0.0047, 0.1939, 0.4434], ["O", "18c", 0.0465, 0.3808, 0.8091], ["O", "18c", 0.1235, 0.3967, 0.4448], ["F", "3a", 0, 0, 0.4463]], "relaxed_in": "r²SCAN+U (U = 2.5 eV on Fe)", "starting_structure": "a calculated one from the Materials Project"}, "ground_state": {"method": "r²SCAN+U", "program": "dft", "energy_above_hull_meV_per_atom": 14, "magnetic_order": "ferrimagnetic", "kind_of_order_is_decided_in_this_method": false}, "notes_on_the_results": {"notes": ["As the potential relaxes it in this supercell, without DFT, the interstitial can rest in several forms. Form A is at (0.37, 0.19, 0.55), with 2 Si at 1.92 Å and 7 O at 2.22 to 2.58 Å. Form B, which is 0.05 eV higher, is at (0.84, 0.13, 0.31), with 1 Si at 1.77 Å and 6 O at 2.30 to 2.67 Å. Form C, which is 0.08 eV higher, is at (0.85, 0.15, 0.53), with 1 B at 1.46 Å. Form D, which is 0.23 eV higher, is at (0.02, 0.08, 0.24), with 1 Si at 1.83 Å, 1 Na at 2.19 Å, 3 O at 2.28 to 2.44 Å and 1 F at 2.21 Å. Form E, which is 0.43 eV higher, is at (0.07, 0.13, 0.91), with 1 Fe at 1.89 Å, 1 Na at 2.15 Å and 4 O at 2.29 to 2.54 Å. Form F, which is 0.72 eV higher, is at (0.40, 0.53, 0.66), with 1 Si at 1.71 Å and 4 O at 2.22 to 2.49 Å (1 atom of O has moved 1.0 Å). Form G, which is 0.80 eV higher, is at (0.58, 0.17, 0.30), with 1 B at 1.46 Å and 4 O at 2.19 to 2.35 Å (1 atom of O has moved 1.0 Å).", "As the potential relaxes it, the path of the 1.79 eV hop bows 2.3 Å, so there may be other ways between its ends, which weren't followed. As the potential relaxes it, form D has equivalent places 0.7 Å apart, which the search counts as one. No saddle was sought for the step between them, so if the path needs that step, the barrier may be higher.", "The barrier isn't corrected for the strain between the defect and its periodic copies, which is often worth 0.1 eV. The potential's correction, from a cell of 300 atoms (14.4 Å), wasn't applied, since the potential misses r²SCAN+U's energy for a form or saddle here by over 0.2 eV. The potential's own barrier is about the same in both cells, at 1.61 and 1.63 eV.", "The supercell's net moment is 10.0 μB with the interstitial at rest, and 10.0 at the saddle. Each was started from one pattern of spins, and other states of the spins or orbitals, which weren't searched, could shift the barrier.", "On the potential's interstitial and saddle, r²SCAN+U found forces of 0.15 eV/Å (rms). Relaxing them in r²SCAN+U moved atoms by up to 0.16 Å. That took 1 step for the interstitial and 1 step for the saddle.", "Of 29 candidate hops, the potential has a finished band for 27. With no correction for the cell's size, it has the limiting hop's top at 1.70 eV. The lowest hops that this calculation left to the potential are one from form A to form C, of 1.16 Å along ⟨−2 2 1⟩, with its top at 0.60 eV; one from form E to form F, of 1.24 Å, at 0.68 eV; one from form B to form C, of 1.55 Å, at 0.75 eV. Those with no finished band include one from form F to form F, of 1.19 Å along a, whose roughly relaxed middle lies at 0.68 eV (though its saddle is probably over 0.72).", "To the potential this lattice is squeezed, with a mean pressure of 4.0 GPa, which can shift its own values. PET-OMat learned the oxides and fluorides of Fe with a Hubbard U. PET-OMat takes no spins as input, and learned mostly from parallel ones.", "In the supercell the potential has 1.61 eV for the saddle that limits its own easiest path, and on the same structures, with no atom moved, a second potential, MACE-MPA-0, has 1.73 eV.", "The remaining notes are on the crystal's structure and ground state.", "The magnetic order is undecided, since the lowest states are too close to rank with confidence.", "A non-collinear magnetic order, of which none was calculated, is likely to be lower."]}, "run_times": {"this_property": ["The learned potential PET-OMat, relaxations and nudged elastic bands for an interstitial's hops, then single points of the smaller cell in MACE-MPA-0 (101 atoms, at least 27 paths, minima and saddles relaxed again with 301 atoms): 4.1 h on 16 vCPUs (AMD EPYC).", "The learned potential PET-OMat, finite-difference Hessian to precondition DFT's steps, 12 runs (101 atoms): 68 s to 1.9 min each on 4 vCPUs, summing to 17 min.", "r²SCAN+U single point, 31 runs (101 atoms, 1 k-point, spin-polarised, charged cell): 10 to 34 s each on 16 vCPUs, summing to 9.0 min.", "Together these used 70 vCPU-hours."]}}